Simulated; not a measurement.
{"material": "amorphous Sc₀.₆Ga₀.₄O₁.₅ on GaN", "family": "amorphous insulators on GaN and silicon carbide", "design": {"channel": "GaN", "host": "Sc", "guest": "Ga", "share": 0.4, "nitrogen": 0}, "what": "one cell of amorphous Sc₀.₆Ga₀.₄O₁.₅", "formula": "Ga18Sc28O69", "method": "Quenched from the melt with the learned potential PET-MAD, which also gave the vibrations, and relaxed with its cell in r²SCAN (our DFT code). The gap with vibrations is from one snapshot, so its difference from the gap at rest is noisy. A gap is at Γ. It passes over one filled level for every 20 anions, and up to as many empty ones that are spread over fewer than ten atoms. The optical permittivity is from r²SCAN in VASP.", "check_against_measurements": {"summary": "Barriers for holes were compared with 18 photoemission values from three groups, mostly of simple oxides on GaN. A change of insulator within one group's values was 0.63 eV off, against 1.03 eV for predicting no change, but among the metal oxides alone it was hardly better than predicting no change. Barriers for electrons failed the same check (1.6 eV off, no better than no change), and oxynitrides, the interface's own dipole and the other properties are unchecked.", "properties": {"barrier for holes": {"bar": "missed, with an error in a change of 0.63 eV, where 0.5 was allowed and predicting no change gives 1.03", "least_change_taken_as_resolved": "0.65 eV"}}, "failed": {"barrier for electrons": "an error in a change of 1.63 eV, against a bar of 0.50 and 1.60 for predicting no change"}}, "known_limit": "Against 12 measured cases on GaN and SiC, ten of this method's conduction edges were within about 0.8 eV, as often high as low. MgO's was about 3 eV too low, and that of an oxide of Al and Ti 1.5 eV too high. So a change in the barrier for electrons between insulators was no better than predicting none.", "caveats": ["By our own rule, a cell is partly crystallised if its cations' strongest Bragg peak is over half a perfect crystal's. Glassy ones have 0.15 to 0.4 of it, and some lie between.", "The hybrid's gaps of these glasses can miss those of real films by about 2 eV either way. Silica's is 9.9 eV against a measured 8.9 (Afanas'ev and Stesmans, 2000), and MgO's barriers on GaN are 2.3 eV for holes and 0.1 for electrons, against a measured 1.2 and 2.8 (Supardan and colleagues, 2019)."], "quench_ps": 13.8, "partly_crystallised": false, "density_g_cm3": 4.113, "optical_permittivity_zz": 3.798, "gap_ev": {"r2scan": 4.051, "hse06": 5.139, "dielectric_dependent_pbe0": 6.012, "dielectric_dependent_pbe0_with_vibrations": 5.786}, "cations": {"Ga": {"anions_around": 4.278, "median_bond_angstrom": 1.865}, "Sc": {"anions_around": 6.0, "median_bond_angstrom": 2.127}}, "largest_force_left_ev_angstrom": 0.013, "structure_from_learned_potential": {"lattice_angstrom": [[11.414, 0.0, 0.0], [0.0, 11.414, 0.0], [0.0, 0.0, 11.414]], "sites_fractional": [["Sc", 0.2533, 0.8745, 0.0569], ["Ga", 0.9956, 0.3388, 0.8556], ["Ga", 0.063, 0.4204, 0.4196], ["Ga", 0.6803, 0.4403, 0.8283], ["Sc", 0.7844, 0.2896, 0.184], ["O", 0.9499, 0.2103, 0.1535], ["O", 0.5149, 0.4323, 0.431], ["O", 0.1345, 0.0976, 0.2511], ["Sc", 0.8815, 0.8284, 0.3553], ["Sc", 0.6464, 0.8076, 0.4803], ["O", 0.8407, 0.1504, 0.3726], ["O", 0.5633, 0.0978, 0.7232], ["Ga", 0.5885, 0.4323, 0.5775], ["O", 0.3911, 0.8762, 0.5938], ["O", 0.0816, 0.2082, 0.9069], ["O", 0.7009, 0.1293, 0.159], ["O", 0.3925, 0.6383, 0.4735], ["O", 0.9121, 0.584, 0.5576], ["O", 0.4197, 0.0234, 0.3162], ["Ga", 0.9, 0.4399, 0.6395], ["O", 0.8533, 0.0208, 0.6944], ["Sc", 0.5466, 0.1484, 0.5381], ["Ga", 0.5395, 0.3278, 0.304], ["Ga", 0.948, 0.8252, 0.0949], ["O", 0.3474, 0.2089, 0.8073], ["O", 0.9409, 0.945, 0.224], ["Sc", 0.8204, 0.9041, 0.8406], ["O", 0.1079, 0.8388, 0.1327], ["O", 0.3033, 0.6556, 0.7073], ["Ga", 0.2706, 0.3803, 0.2315], ["O", 0.6008, 0.3667, 0.1602], ["Sc", 0.8072, 0.0249, 0.5184], ["Sc", 0.1719, 0.5376, 0.6691], ["O", 0.607, 0.917, 0.1168], ["O", 0.5738, 0.7473, 0.6368], ["O", 0.5913, 0.1886, 0.3708], ["O", 0.1033, 0.144, 0.6172], ["Sc", 0.0214, 0.0912, 0.777], ["O", 0.2433, 0.0545, 0.0276], ["Sc", 0.5971, 0.0346, 0.2736], ["O", 0.059, 0.6705, 0.7459], ["Sc", 0.9398, 0.6047, 0.8551], ["O", 0.7331, 0.6818, 0.3816], ["Sc", 0.748, 0.1584, 0.7594], ["Sc", 0.3371, 0.4765, 0.4583], ["O", 0.1243, 0.5723, 0.1495], ["O", 0.856, 0.7243, 0.2009], ["O", 0.9795, 0.9908, 0.4321], ["O", 0.1572, 0.5461, 0.4792], ["Sc", 0.1166, 0.9095, 0.2995], ["Sc", 0.4189, 0.6846, 0.2462], ["O", 0.7499, 0.0642, 0.9036], ["O", 0.8199, 0.8398, 0.5292], ["O", 0.3589, 0.1621, 0.5205], ["O", 0.996, 0.9292, 0.8598], ["O", 0.4271, 0.9594, 0.8766], ["Sc", 0.2927, 0.1406, 0.356], ["Sc", 0.1177, 0.182, 0.0796], ["O", 0.0079, 0.459, 0.9656], ["O", 0.8998, 0.2394, 0.7742], ["O", 0.9776, 0.5195, 0.318], ["O", 0.3968, 0.7863, 0.1014], ["O", 0.731, 0.1842, 0.5736], ["O", 0.4803, 0.6997, 0.8794], ["O", 0.2198, 0.9823, 0.4333], ["Sc", 0.3707, 0.886, 0.4151], ["O", 0.8192, 0.8841, 0.0208], ["O", 0.1941, 0.0119, 0.7757], ["Ga", 0.8021, 0.2811, 0.4614], ["Sc", 0.1492, 0.6391, 0.3165], ["Ga", 0.1005, 0.0001, 0.5423], ["O", 0.2359, 0.7818, 0.914], ["O", 0.2016, 0.3416, 0.0936], ["O", 0.7641, 0.3767, 0.3348], ["O", 0.6136, 0.9763, 0.5374], ["O", 0.8079, 0.4579, 0.1141], ["O", 0.0417, 0.7641, 0.3718], ["Ga", 0.9621, 0.0998, 0.2788], ["Sc", 0.5242, 0.9281, 0.7124], ["Ga", 0.3038, 0.0659, 0.8773], ["Sc", 0.9419, 0.5672, 0.1359], ["O", 0.8344, 0.4671, 0.7888], ["O", 0.8257, 0.7268, 0.7708], ["O", 0.6361, 0.2902, 0.8506], ["Sc", 0.2606, 0.2321, 0.6425], ["O", 0.7198, 0.9166, 0.3336], ["O", 0.6621, 0.553, 0.9404], ["O", 0.1874, 0.3329, 0.3666], ["O", 0.2686, 0.7812, 0.3065], ["O", 0.5936, 0.5208, 0.7126], ["O", 0.5136, 0.302, 0.6319], ["O", 0.3863, 0.2765, 0.2704], ["Ga", 0.1618, 0.4844, 0.0193], ["Ga", 0.328, 0.6562, 0.8697], ["Ga", 0.7302, 0.0151, 0.0534], ["Sc", 0.9366, 0.7435, 0.6235], ["O", 0.3176, 0.5292, 0.2779], ["O", 0.638, 0.8572, 0.8375], ["O", 0.5809, 0.6325, 0.1686], ["O", 0.2777, 0.4031, 0.613], ["O", 0.5204, 0.7978, 0.3413], ["O", 0.9566, 0.6864, 0.0013], ["O", 0.9517, 0.3468, 0.5091], ["Ga", 0.5016, 0.2381, 0.7798], ["Ga", 0.6519, 0.5067, 0.0961], ["O", 0.2545, 0.5182, 0.8971], ["O", 0.0699, 0.8657, 0.6225], ["Ga", 0.4129, 0.7153, 0.6093], ["Sc", 0.1302, 0.8453, 0.788], ["Sc", 0.5129, 0.8463, 0.977], ["Sc", 0.6759, 0.7699, 0.2213], ["Sc", 0.6379, 0.6813, 0.794], ["Sc", 0.8192, 0.5338, 0.4098], ["O", 0.7478, 0.4235, 0.5523], ["O", 0.0472, 0.4269, 0.7249]]}, "structure_after_r2scan": {"lattice_angstrom": [[11.603, -0.151, 0.144], [-0.151, 11.18, 0.562], [0.144, 0.562, 11.292]], "sites_fractional": [["Sc", 0.2641, 0.8318, 0.0747], ["Ga", 0.0067, 0.3097, 0.8356], ["Ga", 0.0644, 0.4293, 0.4412], ["Ga", 0.6713, 0.4195, 0.8023], ["Sc", 0.7906, 0.2908, 0.1777], ["O", 0.9593, 0.2301, 0.1364], ["O", 0.4978, 0.4726, 0.4158], ["O", 0.1418, 0.1349, 0.2579], ["Sc", 0.9068, 0.8576, 0.3483], ["Sc", 0.6502, 0.8106, 0.4681], ["O", 0.833, 0.182, 0.3436], ["O", 0.5588, 0.0723, 0.7055], ["Ga", 0.5829, 0.4421, 0.5526], ["O", 0.3915, 0.9006, 0.5992], ["O", 0.1102, 0.1892, 0.8894], ["O", 0.701, 0.1295, 0.157], ["O", 0.3719, 0.6623, 0.4755], ["O", 0.9036, 0.5966, 0.552], ["O", 0.4413, 0.0779, 0.352], ["Ga", 0.8951, 0.4396, 0.6255], ["O", 0.8422, 0.9921, 0.7043], ["Sc", 0.5354, 0.1471, 0.5173], ["Ga", 0.5276, 0.3643, 0.2981], ["Ga", 0.9737, 0.8191, 0.0582], ["O", 0.3549, 0.1811, 0.8119], ["O", 0.9767, 0.9768, 0.2154], ["Sc", 0.8062, 0.882, 0.8572], ["O", 0.1045, 0.8022, 0.1515], ["O", 0.2752, 0.6917, 0.7101], ["Ga", 0.2412, 0.4198, 0.2235], ["O", 0.6147, 0.3841, 0.1613], ["Sc", 0.8069, 0.0331, 0.522], ["Sc", 0.1673, 0.5321, 0.6898], ["O", 0.6007, 0.911, 0.1235], ["O", 0.5596, 0.7601, 0.6323], ["O", 0.6174, 0.2572, 0.3864], ["O", 0.108, 0.133, 0.6273], ["Sc", 0.0297, 0.058, 0.7845], ["O", 0.2312, 0.0215, 0.0582], ["Sc", 0.6035, 0.018, 0.285], ["O", 0.0354, 0.6478, 0.762], ["Sc", 0.9024, 0.5684, 0.8848], ["O", 0.6801, 0.669, 0.376], ["Sc", 0.7534, 0.1436, 0.7569], ["Sc", 0.3211, 0.4792, 0.4647], ["O", 0.1252, 0.517, 0.1383], ["O", 0.8729, 0.7026, 0.2499], ["O", 0.9694, 0.0259, 0.4382], ["O", 0.155, 0.5553, 0.5014], ["Sc", 0.1419, 0.9432, 0.2718], ["Sc", 0.4181, 0.7023, 0.29], ["O", 0.7395, 0.0373, 0.9076], ["O", 0.8199, 0.8366, 0.518], ["O", 0.347, 0.1866, 0.5285], ["O", 0.9901, 0.8908, 0.8944], ["O", 0.4134, 0.928, 0.9138], ["Sc", 0.2872, 0.1821, 0.3654], ["Sc", 0.1241, 0.18, 0.0752], ["O", 0.0143, 0.4282, 0.9351], ["O", 0.9095, 0.1942, 0.7955], ["O", 0.0108, 0.5484, 0.3323], ["O", 0.401, 0.7367, 0.1147], ["O", 0.7478, 0.1863, 0.5759], ["O", 0.4688, 0.6932, 0.8656], ["O", 0.2167, 0.0015, 0.43], ["Sc", 0.3703, 0.9213, 0.4216], ["O", 0.8188, 0.8665, 0.0603], ["O", 0.1936, 0.9786, 0.8046], ["Ga", 0.7835, 0.3003, 0.4393], ["Sc", 0.1443, 0.6709, 0.3383], ["Ga", 0.0949, 0.0037, 0.537], ["O", 0.2201, 0.7393, 0.9412], ["O", 0.2217, 0.3265, 0.0878], ["O", 0.8195, 0.425, 0.293], ["O", 0.6361, 0.0023, 0.474], ["O", 0.8236, 0.4614, 0.061], ["O", 0.0657, 0.8085, 0.3943], ["Ga", 0.9702, 0.1277, 0.281], ["Sc", 0.4968, 0.9091, 0.7508], ["Ga", 0.2963, 0.042, 0.9022], ["Sc", 0.9468, 0.5419, 0.1638], ["O", 0.8284, 0.4367, 0.7744], ["O", 0.8113, 0.7112, 0.7816], ["O", 0.633, 0.2628, 0.8371], ["Sc", 0.2537, 0.2303, 0.6629], ["O", 0.7419, 0.9064, 0.3072], ["O", 0.6567, 0.5307, 0.909], ["O", 0.1865, 0.3499, 0.3813], ["O", 0.283, 0.8246, 0.287], ["O", 0.5925, 0.5178, 0.69], ["O", 0.5216, 0.2962, 0.6163], ["O", 0.3754, 0.3274, 0.2721], ["Ga", 0.1554, 0.4542, 0.9968], ["Ga", 0.3217, 0.6445, 0.8689], ["Ga", 0.7285, 0.0092, 0.065], ["Sc", 0.925, 0.7424, 0.6377], ["O", 0.2918, 0.5639, 0.2915], ["O", 0.6329, 0.8379, 0.8489], ["O", 0.6261, 0.6637, 0.1025], ["O", 0.2825, 0.4079, 0.6317], ["O", 0.5123, 0.8429, 0.3513], ["O", 0.9478, 0.6634, 0.0174], ["O", 0.9372, 0.347, 0.5034], ["Ga", 0.5045, 0.2122, 0.7637], ["Ga", 0.672, 0.5152, 0.0703], ["O", 0.2476, 0.4993, 0.8678], ["O", 0.0528, 0.8777, 0.6468], ["Ga", 0.3999, 0.7327, 0.6086], ["Sc", 0.1294, 0.8072, 0.7988], ["Sc", 0.5296, 0.8003, 0.0064], ["Sc", 0.7144, 0.7668, 0.2064], ["Sc", 0.6283, 0.6708, 0.7812], ["Sc", 0.8229, 0.5685, 0.3952], ["O", 0.7381, 0.4347, 0.5204], ["O", 0.0453, 0.4025, 0.6944]]}, "run_times": ["r²SCAN and HSE06 on the channel's crystal in our DFT code (4 atoms): 11 s on 16 vCPUs (Intel Xeon).", "melt, quench and vibrations of the glass with PET-MAD, 6 runs (115 atoms): 1,354 to 2,599 s each on 4 vCPUs (AMD EPYC, Intel Xeon).", "r²SCAN relaxation of the glass in our DFT code, 6 runs (115 atoms): 100 to 635 s each on 16 vCPUs (AMD EPYC, Intel Xeon).", "levels of the glass in our DFT code, once with HSE06 and twice with dielectric-dependent PBE0, 6 runs (115 atoms): 388 to 642 s each on 16 vCPUs (AMD EPYC).", "melt and quench of the insulator on the channel with PET-MAD, 10 runs (297 atoms): 1,052 to 3,020 s each on 16 vCPUs (AMD EPYC, Intel Xeon).", "r²SCAN relaxation of the stack in our DFT code, 10 runs (387 atoms): 368 to 749 s each on 16 vCPUs (AMD EPYC, Intel Xeon)."]}